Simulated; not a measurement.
{"formula": "Sn2OF2", "space_group": "P4_2/nmc", "property": "relaxed structure and formation energy", "method": {"name": "r²SCAN", "program": "our DFT code", "known_error": "On oxides and halides in our tests, it missed measured formation enthalpies by 0.07 eV per atom and volumes by 1% on average. Its competing phases and elements may have used any of our builds. Put on one zero, their energies agreed within 0.13 meV per atom in nine of ten, but about one magnetic run in fifty ended in another state."}, "notes": ["A learned potential took the relaxation's first steps, and DFT finished it. No distortion of lower symmetry was looked for, except any that an order of spins or orbitals brings, so the crystal may be unstable against one.", "The values with spin–orbit coupling rest on a further run, with no atom moved. All the others leave it out. In our tests on six compounds, our DFT code and VASP differed by 0.01 eV per atom on average in the coupling's effect on the formation energy.", "The hull is built from a list of measured and predicted phases of these elements, in the same method. Most of those were relaxed by a learned potential and then loosely by DFT, which in a few left the potential's cell as it was.", "The formation energy is relative to grey Sn, O₂ molecules and F₂ molecules.", "The relaxed crystal is itself among the listed phases, one from the Materials Project.", "The gap in r²SCAN is typically 20 to 30% too narrow, by our tests."], "values": {"formation_energy_eV_per_atom": -1.921, "energy_above_hull_meV_per_atom": 86, "cohesive_energy_eV_per_atom": 4.15, "band_gap_eV": 2.61, "gap_is_direct": false, "least_direct_gap_eV": 2.77, "density_g_per_cm3": 5.61, "volume_Å3_per_atom": 17.26, "magnetic_order": "none", "formation_energy_with_spin_orbit_eV_per_atom": -1.909, "band_gap_with_spin_orbit_eV": 2.59, "least_direct_gap_with_spin_orbit_eV": 2.75, "dimensions_of_bonding": 3, "is_polar": false, "nearest_neighbours_Å": {"Sn–O": 2.11, "Sn–F": 2.38}, "neighbours": {"Sn": "2 O at 2.11 and 2.47 Å and 4 F (2 at 2.38 and 2 at 2.63 Å)", "O": "4 Sn (2 at 2.11 and 2 at 2.47 Å, the nearest two 117° apart)", "F": "4 Sn (2 at 2.38 and 2 at 2.63 Å)"}, "shortest_distances_of_other_pairs_Å": {"Sn–Sn": 3.59}, "lowest_mixture_of_other_formulas": [{"formula": "Sn4OF6", "space_group": "P2_12_12_1", "share_of_atoms": 0.733, "formation_energy_eV_per_atom": -2.227, "structure_is_from": "the Materials Project"}, {"formula": "SnO2", "space_group": "P4_2/mnm", "share_of_atoms": 0.2, "formation_energy_eV_per_atom": -1.869, "structure_is_from": "the Materials Project"}, {"formula": "Sn", "share_of_atoms": 0.067}], "energy_above_that_mixture_meV_per_atom": 86}, "measured": ["Measured on Sn2OF2 (C2/m): density 5.11 g/cm³ (single crystal, measured density).", "Measured on Sn2OF2 (C2/m): volume 18.87 Å³/atom (diffraction)."], "structure": {"origin_choice": 2, "cell": {"a": 7.864, "c": 5.582}, "sites": [["Sn", "8g", 0.25, 0.0216, 0.0553], ["O", "4d", 0.25, 0.25, 0.3579], ["F", "8f", 0.5527, 0.4473, 0.25]], "relaxed_in": "r²SCAN", "before_relaxation": {"source": "a calculated one from the Open Quantum Materials Database", "space_group": "P4_2/nmc", "origin_choice": 2, "cell": {"a": 7.713, "c": 5.493}, "sites": [["Sn", "8g", 0.25, 0.017, 0.0759], ["O", "4d", 0.25, 0.25, 0.3623], ["F", "8f", 0.5535, 0.4465, 0.25]]}}, "notes_on_the_results": {"notes": ["Through its 2 O and 4 F, Sn shares edges with 7 Sn, and corners with 4 Sn (Sn–F–Sn 90 to 147°).", "Another structure of this formula, a measured one (COD 2106752) in space group C2/m, lies 78 meV per atom below the crystal. That structure has a formation energy of −1.999 eV per atom and 19.0 Å³ per atom, and is listed with 10 atoms in its primitive cell. On its own mesh of k-points, that structure's gap is 2.9 eV in r²SCAN.", "No moments survive from a start with parallel spins.", "The band gap is indirect, from M to Γ. The least direct gap lies at Γ."]}, "run_times": {"relaxation_and_ground_state": ["The learned potential PET-MAD, first guess at the structure, which DFT may not use (20 atoms): 19 s on 4 vCPUs (AMD EPYC).", "Our DFT code, r²SCAN single point, 3 runs (20 atoms): from 8 s (16 k-points) to 20 s (175 k-points) on 4 vCPUs (AMD EPYC), summing to 47 s.", "Our DFT code, r²SCAN relaxation (20 atoms, 24 k-points, 7 steps): 20 s on 4 vCPUs (AMD EPYC).", "Our DFT code, r²SCAN single point with band energies (20 atoms, 24 k-points, bands at 40 k-points): 7 s on 16 vCPUs (AMD EPYC).", "Our DFT code, r²SCAN single point with band energies, 2 runs (20 atoms, 24 k-points): 11 s (bands at 5 k-points) and 13 s (bands at 11 k-points) on 4 vCPUs (AMD EPYC).", "Our DFT code, r²SCAN+SOC single point with band energies (20 atoms, 16 k-points, bands at 13 k-points): 13 s on 16 vCPUs (AMD EPYC).", "Together these used 13 vCPU-minutes."]}}